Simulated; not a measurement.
{"material": "amorphous SiO₂/largely crystalline HfO₂ with an oxide layer of 50% Al and 50% Bi", "family": "dipole layers between amorphous silica and largely crystalline hafnia", "design": {"dopant": "Bi", "codopant": "Al", "share": 50}, "added_cations_1e14_per_cm2": {"Al": 3.63, "Bi": 3.63}, "method": "Learned potentials made this structure. NEP89 quenched the two films, and PET-MAD relaxed them, and then, with every mass set to 25 u, melted the middle of the stack at 5000 K, held it at 3200 K for 4.5 ps, cooled it to 1400 K in 9 ps and then to 100 K, and relaxed it. r²SCAN at 500 eV (PAW, Γ point, dipole correction) then relaxed it for up to 12 steps, towards 0.12 eV/Å. Atoms tagged 0 stayed where the potentials put them, and those tagged 2 moved as one body. The undoped stacks' and crystalline oxides' values were calculated beforehand in the DFT code, with the same PAW files. A threshold shift is the vacuum step of a blank, which is the same stack with a layer of HfO₂, less this stack's.", "check_against_measurements": "This method missed its check: for six elements, differences between mean shifts were 0.32 V off, where 0.25 was allowed and predicting no change gives 0.44. That supports a large change's direction, and not its size. The other quantities are unchecked. Measured with Al alone, in other stacks: +40 mV for each 10¹⁴/cm² (Suarez-Segovia et al., IEEE Electron Device Letters), and +0.12 V for 0.56 nm of its oxide (Zheng et al., IEEE Transactions on Electron Devices, 2022). No measured shift was compared for Bi.", "limits": "There is no silicon channel, gate metal or fixed charge, and the layer was put at the interface by hand. The potentials have no explicit long-range electrostatics. PET-MAD's energies favour large dipoles more than r²SCAN's do, so it probably exaggerates differences between layers. The slab's free faces can set its gap. The melt's height is fixed by an assumed volume for each oxide, which the added thickness mostly repeats.", "note": "This is one small glass. Its step scatters from glass to glass by 0.6 to 1.2 V, depending on the layer, so only the mean of many is a prediction. A state's shares are as the DFT code divides it among the atoms, and another division would give other shares.", "zero_of_the_shifts": "The blank only adds HfO₂ to HfO₂, which should shift nothing, yet its vacuum step lies 0.26 ± 0.05 V from that of the stack with no layer, for an unknown cause. So the zero of these shifts is unsure by about that much, and those from the blank were mostly more negative than the measured ones.", "threshold_shift_of_all_cells_V": {"mean": -0.333, "standard_error": 0.073, "cells": 126, "mean_from_the_stack_with_no_layer": -0.07}, "r2SCAN": {"vacuum_step_hafnia_less_silica_eV": -0.587, "slab_gap_eV": 4.305, "highest_filled_state_shares": {"O": 0.95, "Si": 0.0, "Hf": 0.04, "Al": 0.0, "Bi": 0.0}, "lowest_empty_state_shares": {"O": 0.5, "Si": 0.04, "Hf": 0.06, "Al": 0.01, "Bi": 0.4}, "threshold_shift_V": -1.115, "largest_force_left_eV_per_angstrom": 0.096, "dopants": {"Al": {"effective_coordination_number": 3.97, "oxygen_bond_angstrom": 1.775, "share_of_its_oxygens_on_Si": 0.15, "share_of_its_oxygens_on_Hf": 0.54}, "Bi": {"effective_coordination_number": 3.22, "oxygen_bond_angstrom": 2.158, "share_of_its_oxygens_on_Si": 0.17, "share_of_its_oxygens_on_Hf": 0.58}}, "Si_O_Si_bridges": 46, "oxygens_on_one_Si": 4, "O_O_bonds": 0}, "structure_from_the_learned_potentials": {"cell_angstrom": [10.5, 10.5, 29.0], "elements": "O O O O O Si Si Si Si O Si Si O O O O O O O O Si Si O O Si Si O O O O Si O O Si Si O O Si O O Si Si Si Si O Si O O O O O O Si Si O O O Si O O O O O Si O O O O O Si O O Hf O Hf Hf Hf Hf O O O O O O O O O O O Hf O O O O O O O O O O O O O O Hf Hf Hf O O O O O Hf Hf Hf O O O O O Hf Hf Hf Hf Hf Hf O Hf O Hf Hf O O O O O Hf Hf O O Hf O O O O O O O Al Al Al O O Bi Bi O O Al Bi O Bi O O O", "tags": "01101001111001001110010101100011110000111111101110000111000000000011100122111121112121122122212112121221121221212121121212212222112211112122211211111111111111111111", "positions_angstrom": [[1.5, 6.109, 8.603], [9.945, 4.913, 12.352], [6.841, 8.348, 14.544], [9.453, 1.032, 5.276], [0.398, 10.308, 16.271], [4.208, 8.184, 6.281], [9.647, 2.476, 6.071], [0.511, 8.466, 11.576], [9.535, 0.789, 11.334], [3.804, 9.434, 10.562], [7.283, 4.19, 9.619], [3.072, 6.487, 8.47], [7.533, 4.379, 7.972], [9.788, 5.979, 9.867], [8.498, 3.562, 5.658], [2.8, 2.696, 7.595], [2.087, 1.536, 9.803], [0.933, 3.92, 10.431], [4.842, 7.34, 11.915], [9.347, 2.106, 7.634], [7.524, 4.675, 6.386], [10.007, 4.649, 10.763], [7.769, 8.031, 7.715], [5.539, 2.462, 12.539], [6.704, 9.218, 7.745], [0.186, 6.953, 8.959], [6.504, 5.458, 10.364], [3.265, 4.152, 5.511], [8.193, 6.123, 6.001], [9.105, 8.671, 5.475], [1.553, 2.518, 10.977], [4.327, 4.768, 17.774], [9.261, 0.562, 9.762], [6.562, 1.835, 11.406], [9.963, 10.041, 5.787], [0.976, 9.902, 5.268], [5.645, 8.907, 6.56], [2.952, 1.328, 8.46], [5.876, 0.44, 10.986], [2.826, 2.698, 11.962], [5.651, 5.859, 11.752], [3.535, 7.94, 11.116], [10.238, 6.069, 13.468], [4.152, 3.377, 12.676], [0.415, 8.23, 9.953], [2.338, 2.895, 6.038], [8.098, 1.392, 11.903], [3.465, 6.794, 9.987], [4.469, 4.751, 11.877], [3.351, 7.867, 7.634], [0.69, 3.065, 5.906], [9.98, 10.101, 7.41], [4.397, 5.188, 6.149], [5.012, 10.222, 9.851], [5.921, 9.101, 9.145], [6.632, 5.862, 13.01], [5.934, 4.643, 5.946], [2.359, 10.478, 5.883], [3.961, 5.355, 7.717], [3.424, 9.337, 5.461], [2.252, 0.192, 7.515], [2.692, 1.472, 5.288], [4.458, 0.77, 8.723], [8.807, 7.499, 6.608], [10.143, 7.243, 7.471], [4.354, 6.725, 5.534], [10.218, 9.884, 11.887], [8.718, 3.809, 10.299], [6.501, 2.817, 10.086], [9.003, 0.622, 8.191], [7.481, 0.161, 7.761], [2.123, 8.21, 11.918], [4.045, 5.022, 23.303], [5.195, 3.271, 23.728], [8.303, 8.56, 19.574], [5.624, 3.217, 18.394], [0.422, 6.844, 18.537], [0.47, 10.249, 18.356], [10.445, 3.281, 23.732], [1.809, 8.431, 18.178], [4.189, 6.56, 19.543], [9.425, 3.45, 19.566], [2.753, 3.279, 23.679], [9.526, 6.815, 19.994], [5.516, 5.022, 21.914], [7.071, 1.558, 18.058], [9.787, 8.492, 18.046], [5.515, 8.524, 21.912], [10.442, 10.28, 23.727], [5.702, 10.219, 18.364], [8.0, 10.278, 23.677], [8.042, 8.528, 21.72], [5.516, 1.526, 21.909], [4.81, 8.443, 18.229], [2.75, 10.276, 23.674], [9.454, 10.278, 19.831], [9.413, 5.556, 17.783], [2.794, 1.531, 21.719], [8.513, 3.425, 16.207], [2.793, 8.53, 21.715], [4.444, 7.072, 16.034], [5.192, 10.275, 23.724], [5.19, 6.773, 23.727], [6.945, 6.162, 16.079], [5.424, 6.522, 17.711], [1.381, 10.281, 22.201], [3.039, 1.445, 19.64], [8.044, 5.027, 21.722], [10.441, 6.777, 23.728], [1.539, 5.092, 18.095], [7.998, 6.781, 23.678], [9.01, 6.226, 14.523], [6.634, 3.275, 22.202], [8.409, 1.583, 19.615], [1.384, 3.281, 22.204], [4.195, 10.251, 19.81], [6.966, 6.865, 19.863], [8.045, 1.53, 21.721], [6.918, 10.262, 20.047], [8.002, 3.278, 23.679], [3.002, 4.948, 19.557], [4.043, 8.524, 23.3], [9.293, 8.528, 23.305], [8.263, 5.17, 19.643], [6.63, 6.774, 22.203], [9.296, 5.027, 23.306], [2.749, 6.78, 23.67], [4.048, 1.524, 23.303], [1.72, 6.724, 20.115], [0.498, 3.132, 18.197], [6.632, 10.276, 22.202], [0.265, 8.53, 21.915], [4.172, 3.232, 19.822], [6.899, 3.242, 20.071], [1.675, 10.292, 20.073], [6.916, 4.85, 18.096], [9.297, 1.53, 23.306], [3.215, 8.408, 19.605], [0.266, 1.533, 21.916], [2.794, 5.024, 21.717], [1.379, 6.778, 22.199], [3.096, 0.988, 15.29], [1.75, 1.472, 18.116], [0.264, 5.029, 21.913], [0.25, 1.825, 11.686], [10.265, 7.449, 12.578], [5.778, 2.629, 16.185], [8.066, 0.66, 15.465], [4.517, 1.384, 16.158], [7.287, 6.623, 14.408], [8.155, 5.028, 16.661], [9.773, 1.487, 18.072], [5.338, 10.293, 16.234], [4.785, 8.762, 14.853], [8.573, 9.257, 15.919], [1.121, 5.778, 14.239], [1.183, 3.215, 16.172], [7.486, 2.05, 16.289], [2.537, 4.859, 15.528], [4.422, 1.475, 17.984], [1.097, 1.345, 15.029], [1.614, 3.233, 19.987], [7.333, 9.029, 17.767], [3.713, 3.648, 14.201]]}, "structure_after_r2SCAN": {"cell_angstrom": [10.5, 10.5, 29.0], "elements": "O O O O O Si Si Si Si O Si Si O O O O O O O O Si Si O O Si Si O O O O Si O O Si Si O O Si O O Si Si Si Si O Si O O O O O O Si Si O O O Si O O O O O Si O O O O O Si O O Hf O Hf Hf Hf Hf O O O O O O O O O O O Hf O O O O O O O O O O O O O O Hf Hf Hf O O O O O Hf Hf Hf O O O O O Hf Hf Hf Hf Hf Hf O Hf O Hf Hf O O O O O Hf Hf O O Hf O O O O O O O Al Al Al O O Bi Bi O O Al Bi O Bi O O O", "tags": "01101001111001001110010101100011110000111111101110000111000000000011100122111121112121122122212112121221121221212121121212212222112211112122211211111111111111111111", "positions_angstrom": [[1.5, 6.109, 8.603], [10.138, 4.849, 12.272], [7.179, 8.421, 14.127], [9.453, 1.032, 5.276], [0.805, 10.339, 15.849], [4.208, 8.184, 6.281], [9.647, 2.476, 6.071], [0.544, 8.472, 11.541], [9.582, 0.791, 11.324], [3.846, 9.447, 10.593], [7.313, 4.184, 9.596], [3.072, 6.487, 8.47], [7.533, 4.379, 7.972], [9.805, 5.985, 9.854], [8.498, 3.562, 5.658], [2.8, 2.696, 7.595], [2.1, 1.485, 9.804], [0.962, 3.873, 10.282], [4.889, 7.325, 11.88], [9.347, 2.106, 7.634], [7.524, 4.675, 6.386], [10.068, 4.623, 10.686], [7.769, 8.031, 7.715], [5.598, 2.427, 12.442], [6.704, 9.218, 7.745], [0.194, 6.966, 8.952], [6.522, 5.466, 10.268], [3.265, 4.152, 5.511], [8.193, 6.123, 6.001], [9.105, 8.671, 5.475], [1.585, 2.521, 10.929], [4.779, 4.822, 17.38], [9.293, 0.556, 9.754], [6.637, 1.814, 11.338], [9.963, 10.041, 5.787], [0.976, 9.902, 5.268], [5.645, 8.907, 6.56], [2.952, 1.328, 8.46], [5.979, 0.41, 10.912], [2.866, 2.74, 11.896], [5.715, 5.859, 11.676], [3.569, 7.941, 11.109], [10.449, 6.02, 13.353], [4.242, 3.36, 12.58], [0.436, 8.253, 9.918], [2.338, 2.895, 6.038], [8.15, 1.396, 11.874], [3.484, 6.804, 9.977], [4.542, 4.746, 11.8], [3.351, 7.867, 7.634], [0.69, 3.065, 5.906], [9.98, 10.101, 7.41], [4.397, 5.188, 6.149], [5.033, 10.216, 9.834], [5.899, 9.067, 9.122], [6.771, 5.846, 12.866], [5.934, 4.643, 5.946], [2.359, 10.478, 5.883], [3.961, 5.355, 7.717], [3.424, 9.337, 5.461], [2.252, 0.192, 7.515], [2.692, 1.472, 5.288], [4.458, 0.77, 8.723], [8.807, 7.499, 6.608], [10.143, 7.243, 7.471], [4.354, 6.725, 5.534], [10.257, 9.883, 11.875], [8.744, 3.812, 10.281], [6.553, 2.795, 10.022], [9.003, 0.622, 8.191], [7.481, 0.161, 7.761], [2.147, 8.212, 11.888], [4.547, 5.042, 22.874], [5.697, 3.29, 23.299], [8.782, 8.597, 19.134], [6.1, 3.26, 17.959], [0.881, 6.884, 18.136], [0.942, 10.267, 17.936], [10.947, 3.3, 23.303], [2.279, 8.467, 17.753], [4.657, 6.613, 19.188], [9.9, 3.481, 19.166], [3.255, 3.298, 23.25], [9.994, 6.842, 19.578], [6.018, 5.042, 21.485], [7.542, 1.606, 17.604], [10.25, 8.513, 17.608], [6.017, 8.543, 21.482], [10.944, 10.299, 23.298], [6.173, 10.28, 17.942], [8.502, 10.298, 23.248], [8.544, 8.547, 21.291], [6.018, 1.545, 21.48], [5.288, 8.499, 17.839], [3.253, 10.295, 23.245], [9.948, 10.298, 19.404], [9.882, 5.599, 17.352], [3.297, 1.55, 21.29], [8.906, 3.514, 15.728], [3.295, 8.549, 21.286], [4.833, 7.127, 15.688], [5.694, 10.294, 23.295], [5.692, 6.792, 23.297], [7.311, 6.319, 15.848], [5.894, 6.576, 17.381], [1.883, 10.3, 21.772], [3.526, 1.484, 19.216], [8.546, 5.046, 21.293], [10.943, 6.796, 23.299], [2.005, 5.125, 17.702], [8.501, 6.8, 23.248], [9.214, 6.078, 14.421], [7.136, 3.294, 21.773], [8.868, 1.602, 19.182], [1.886, 3.3, 21.774], [4.694, 10.309, 19.409], [7.432, 6.906, 19.357], [8.547, 1.549, 21.292], [7.414, 10.306, 19.615], [8.504, 3.298, 23.25], [3.496, 4.986, 19.16], [4.545, 8.543, 22.871], [9.796, 8.547, 22.876], [8.739, 5.184, 19.188], [7.132, 6.794, 21.774], [9.799, 5.046, 22.877], [3.251, 6.799, 23.241], [4.55, 1.544, 22.874], [2.194, 6.763, 19.692], [0.962, 3.144, 17.832], [7.134, 10.295, 21.773], [0.767, 8.549, 21.486], [4.661, 3.266, 19.405], [7.378, 3.238, 19.642], [2.18, 10.294, 19.64], [7.401, 4.841, 17.676], [9.799, 1.549, 22.877], [3.683, 8.474, 19.193], [0.769, 1.553, 21.486], [3.296, 5.044, 21.288], [1.881, 6.798, 21.77], [3.521, 0.905, 14.914], [2.215, 1.489, 17.699], [0.767, 5.048, 21.484], [0.292, 1.835, 11.658], [10.295, 7.417, 12.5], [6.206, 2.67, 15.751], [8.528, 0.74, 15.002], [4.944, 1.433, 15.737], [7.52, 6.698, 14.156], [8.658, 5.155, 16.136], [10.236, 1.522, 17.659], [5.811, 10.363, 15.825], [5.114, 8.835, 14.52], [9.011, 9.338, 15.476], [1.363, 5.851, 14.056], [1.589, 3.288, 15.833], [7.922, 2.123, 15.832], [2.878, 5.009, 15.345], [4.874, 1.52, 17.559], [1.54, 1.42, 14.673], [2.112, 3.261, 19.577], [7.826, 9.134, 17.332], [3.899, 3.588, 14.119]]}, "run_times": ["melt and quench of 2 cells with the learned potential PET-MAD, 64 runs (164 atoms): 3,528 to 5,524 s each on 4 vCPUs (AMD EPYC).", "r²SCAN relaxation, 128 runs (164 atoms): 132 to 892 s each on 16 vCPUs (AMD EPYC, Intel Xeon).", "HSE06 single point, 4 runs (164 atoms): 434 to 742 s each on 16 vCPUs (AMD EPYC, Intel Xeon)."]}